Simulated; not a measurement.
{"property": "XPS core-level shifts at a defect", "host": "zinc-blende BAs", "formula": "BAs", "space_group": "F-43m", "defect": "C on a site of As next to C on a site of As", "symbol": "C_As–C_As(0)", "charge": 0, "series": ["Core-level shifts of C in zinc-blende BAs"], "method": "Every value is calculated by DFT, and not measured, in the plane-wave PAW program VASP 6.6.1. The cell has 216 sites, on a lattice from r²SCAN in our DFT code, with one mean-value k-point, a cutoff of 410 eV and the PAW files As_GW, B_GW and C. The start is the lowest state of this charge in an earlier search of many sites, shapes and spins, in r²SCAN and HSE06. Its relaxation is in the meta-GGA r²SCAN, as a closed shell. That state's bonds, charges and core levels are used to choose at most three atoms, within 5.5 Å of the defect. On that structure, r²SCAN, the screened hybrid HSE06 and the GGA PBEsol give each one's binding energy as the difference of two total energies (ΔSCF), without and with a whole core hole. Its electron leaves the cell, the valence electrons relax, and the atoms and the other core electrons are held. The hole has no spin, and there is no spin–orbit coupling. Such an energy holds a constant of the PAW file, so only its shift is given, from a reference in the same supercell. Our own code aligns each cell with the perfect one by its far atoms' core levels, and takes out the potential of a charged defect's images, as Kumagai and Oba's point charges (Phys. Rev. B 89, 195205) in the crystal's calculated static permittivity. The warm-ups start from neutral atoms' density, which in a charged cell draws a harmless warning from VASP's mixer (BRMIX).", "definitions": "A positive shift is to a higher binding energy. It's that between two peaks of one sample, with one Fermi level, in the limit of few defects. A defect that moves the Fermi level also moves all the peaks together, which isn't counted. A charged defect's own potential is counted, with no screening by free carriers or by a nearby defect of the other sign. The initial-state part is from the Kohn–Sham core level in the ground state, and the screening part is the rest, which is negative where the electrons screen the hole better than at the reference. The final state is the one that an SCF with a closed shell reached, and there are no satellites, widths or intensities. Few atoms lie beside a dilute defect, so a shift doesn't show that its peak could be seen. A small v is a vacancy.", "lab_check": "This method missed its lab check, whose mark was a mean miss of 25%. On 36 shifts of a host's atom with one or two known bonds changed, r²SCAN's mean miss was 0.63 eV, or 56% of the measured shifts' mean size (59% in HSE06 and 52% in PBEsol). Of the 34 that were measured at 0.3 eV or more, it gave 33 the right sign and 1 almost no shift, but it gave the smaller shift of Si–H in silicon the wrong sign. All are lines of O, C, Si, Ge or As, so no metal's line was checked, and none was measured at a lone defect in a bulk crystal. They are of the same bond at a surface, at an interface or in a film, where its strain, screening and charge differ. Our shift was too large in 13 of the 14 where our defect was charged (mostly O–H), and too small in 15 of the 22 where it was neutral. On 6 shifts between two forms of a guest, mostly in heavily doped or implanted samples, r²SCAN's mean miss was 2.55 eV (89%), with every sign right. Most of that miss is from two shifts in SiO₂ between forms of opposite charge, which it made about 2.5 times too large.", "known_error": "In our tests in r²SCAN, a cell about twice as large moved 35 shifts at 16 charged defects by a mean 0.02 eV (1.5% of their mean size) and at most 0.08, and 12 shifts at 6 neutral ones by a mean 0.04 eV (6%) and at most 0.15, at a deep defect in silicon. A cutoff of 600 eV with harder PAW files for the light elements moved 20 shifts by a mean 0.01 eV (0.7%). Like atoms' core levels in the perfect cells differ by up to 0.04 eV, and mostly by under 0.01, so a shift of under 0.1 eV means little. Searching 61 defects again, with three times the random moves, found a lower state at 7 of their 183 stable charges (4%).", "notes": ["With one k-point, atoms that should be alike beside a deep defect in silicon can differ in their places and shifts, and the most shifted of them is the one given. This host has shown the same error.", "In our test on one pair of gas molecules, the frozen core of this PAW file for B made the B 1s shift 7% larger than all-electron ΔSCF's in PySCF."], "lines": [{"line": "C 1s", "atom": "C1", "which": "the defect's own C", "neighbours_in_r²SCAN": "4 B at 1.59 to 1.79 Å", "against": "the line of C_As(-1) in the same crystal", "shift_eV": {"r²SCAN": 0.53, "HSE06": 0.57, "PBEsol": 0.5}, "agreement_between_methods": "The three methods agree on the sign. They span 0.07 eV, or 13% of their mean size.", "parts_in_r²SCAN_eV": {"initial_state": 0.5, "screening": 0.03}, "alignment_and_images_included_in_r²SCAN_eV": 0.21, "reference_sites_in_r²SCAN": [{"neighbours": "4 B at 1.72 to 1.73 Å"}]}, {"line": "C 1s", "atom": "C2", "which": "the defect's own C", "neighbours_in_r²SCAN": "3 B at 1.62 Å", "against": "the line of C_As(-1) in the same crystal", "no_value": {"r²SCAN": "With the core hole, holes spilt into the valence band."}}, {"line": "B 1s", "atom": "B3", "which": "the B whose bonds the defect changes most, or one of several such, which is on or near a site of its own, 1.6 Å from the nearest part of the defect", "neighbours_in_r²SCAN": "1 C at 1.59 Å and 2 As at 2.11 Å", "against": "the line of B in the perfect crystal", "no_value": {"r²SCAN": "With the core hole, the far atoms feel about half of the usual charge or less, by a rough test of ours. So unless a filled defect level is only polarised, the valence band may have given the defect much of an electron, leaving a hole spread over the cell, whose energy this cell can't give."}}], "structure_in_r²SCAN": {"shape": "One C lies on a 4-fold site of As, with 4 B at 1.59 to 1.79 Å. One C lies 0.47 Å from a 4-fold site of As, with 3 B at 1.62 Å. Those two atoms are 3.80 Å apart.", "largest_force_eV_per_Å": 0.02, "triplet_above_the_closed_shell_at_this_structure_and_k_point_eV": 0.48, "nearest_and_most_shifted_atoms": {"columns": "atom, x, y and z (Å from the defect's middle), and initial-state shift (eV; As 3d, B 1s and C 1s) from its own site in the perfect crystal, or for one of the defect's own atoms from its reference", "rows": ["C1 -1.341 -1.341 -0.127 +0.50", "C2 1.341 1.341 0.128 +0.79", "B3 -0.553 -0.553 -1.264 +0.86", "B4 2.111 2.111 -1.070 +0.08", "B5 0.123 2.086 0.888 +0.07", "B6 2.086 0.123 0.888 +0.07", "B7 -2.331 -0.332 0.853 +0.15", "B8 -0.332 -2.331 0.853 +0.15", "B9 -2.367 -2.367 -1.176 +0.44", "As10 1.104 3.453 2.253 +0.04", "As11 3.453 1.104 2.253 +0.04", "As12 3.464 3.464 -0.089 +0.04", "As13 -1.239 1.000 2.136 -0.23", "As14 1.000 -1.238 2.136 -0.23", "As15 -3.658 -1.333 2.201 -0.22", "As16 -1.333 -3.658 2.201 -0.22", "B17 -0.130 -0.130 3.435 -0.30", "B18 -2.526 -2.526 3.444 -0.22"]}, "references": {"C_As(-1)": "One C lies on a 4-fold site of As, with 4 B at 1.72 to 1.73 Å."}, "primitive_cell_Å": ["2.3922 -2.3922 0.0000", "-2.3922 0.0000 -2.3922", "2.3922 2.3922 0.0000"], "supercell_matrix": [[-3, 0, 3], [-3, 0, -3], [-3, -6, -3]], "nearest_image_Å": 14.4}, "run_times": ["r²SCAN relaxation in VASP, with core levels and a triplet's single point, 2 runs (216 atoms): 720 to 1,788 s each on 16 vCPUs (AMD EPYC).", "r²SCAN relaxation of the perfect cell in VASP, with core levels (216 atoms): 276 s on 16 vCPUs (AMD EPYC).", "r²SCAN single point in VASP, and its Bader charges in critic2 (216 atoms): 267 s on 16 vCPUs (AMD EPYC).", "r²SCAN single points without a core hole and with each, in VASP, from a semilocal warm-up, 4 runs (216 atoms): 414 to 1,366 s each on 16 vCPUs (AMD EPYC, Intel Xeon).", "HSE06 single point without a core hole, in VASP, from a semilocal warm-up, 3 runs (216 atoms): 649 to 787 s each on 16 vCPUs (AMD EPYC, Intel Xeon).", "HSE06 single point with a core hole, in VASP, from a semilocal warm-up, 3 runs (216 atoms): 752 to 1,327 s each on 16 vCPUs (AMD EPYC, Intel Xeon).", "PBEsol single points without a core hole and with each, in VASP, from a semilocal warm-up, 3 runs (216 atoms): 295 to 778 s each on 16 vCPUs (AMD EPYC).", "PBEsol single point without a core hole, in VASP, from a semilocal warm-up (216 atoms): 110 s on 16 vCPUs (AMD EPYC)."]}